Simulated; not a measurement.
{"formula": "Pb2Bi2Se5", "space_group": "P-3m1", "property": "effective masses", "method": {"name": "r²SCAN+rVV10 without spin–orbit coupling or phonons, as the bare bands' conductivity masses, averaged over each edge's carriers at 300 K", "program": "The DFT code and BoltzTraP2 26.3.1", "known_error": "In our tests on two lead chalcogenides, of whose gaps spin–orbit coupling takes much, masses without it were about four times the measured ones or more."}, "notes": ["A carrier's mass is the harmonic mean over directions.", "The distance to the next band is the least at one k-point, among the states within 0.1 eV of the edge.", "The remaining notes are on the crystal's structure and ground state.", "The ground state's two gaps alone don't show whether spin–orbit coupling has inverted the bands.", "Without spin–orbit coupling, the gap in r²SCAN+rVV10 of a compound of Pb, Bi or Po can be far wider than the real one, as it is in PbTe and Bi₂Te₃.", "With spin–orbit coupling a gap in r²SCAN+rVV10 is usually too narrow, unless the bands are inverted, so it needn't be nearer the real one than the gap without."], "caution": "Some of these results are doubtful; see the notes after them.", "values": {"electron_mass_mₑ": 0.21, "electron_masses_by_direction_mₑ": {"in the ab plane": 0.15, "along c": 1.0}, "electron_density_of_states_mass_mₑ": 0.25, "effective_density_of_conduction_states_at_300_K_per_cm3": 3.2e+18, "conduction_bottom_at": "Γ", "distance_to_the_next_conduction_band_eV": 0.48, "hole_mass_mₑ": 0.36, "hole_masses_by_direction_mₑ": {"in the ab plane": 0.29, "along c": 0.69}, "hole_density_of_states_mass_mₑ": 0.35, "effective_density_of_valence_states_at_300_K_per_cm3": 5.2e+18, "valence_top_at": "Γ", "distance_to_the_next_valence_band_eV": 0.27}, "structure": {"cell": {"a": 4.223, "c": 16.877}, "sites": [["Pb", "2d", "1/3", "2/3", 0.1089], ["Bi", "2c", 0, 0, 0.3298], ["Se", "1a", 0, 0, 0], ["Se", "2d", "1/3", "2/3", 0.4186], ["Se", "2d", "1/3", "2/3", 0.7833]], "relaxed_in": "r²SCAN+rVV10", "starting_structure": "a calculated one from the Materials Project"}, "ground_state": {"method": "r²SCAN+rVV10", "program": "dft", "energy_above_hull_meV_per_atom": 3, "magnetic_order": "none"}, "notes_on_the_results": {"notes": ["Spin–orbit coupling, which is left out, takes much of HSE06's gap, so the real masses may be far from these, and even several times lighter.", "Spin–orbit coupling may invert these bands, which would make these masses false."]}, "run_times": {"this_property": ["r²SCAN+rVV10 single point with band energies (9 atoms, 144 k-points, bands at 27 k-points): 16 s on 4 vCPUs (AMD EPYC).", "r²SCAN+rVV10 single point with band energies, 5 runs (9 atoms, 144 k-points): from 12 s (bands at 130 k-points) to 26 s (bands at 320 k-points) on 16 vCPUs (AMD EPYC), summing to 81 s.", "BoltzTraP2, band interpolation and Boltzmann transport (9 atoms, 4 bands, 610 irreducible k-points): 22 s on 4 vCPUs (AMD EPYC).", "Together these used 24 vCPU-minutes."]}}